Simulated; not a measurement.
{"series": "Core levels after a step on β-Si₃N₄(0001) with 6.0 NH₂ and 6.0 NH per nm²: HfL₄ binds at N–H and loses L as HL", "what_changes": "the ligand L", "about": "These values are gathered from the members' own records, and the series may have further members that aren't given here. A pair of members is compared in the methods that have both. The methods disagree on it if two put it in opposite orders, each by more than any stated margin, and it's otherwise too close to tell if one is within that margin. Signs are counted likewise. A percentage is null where the mean size is within the margin. Agreement between methods doesn't show that they're right.", "quantities": [{"quantity": "Hf 4f7/2 binding energy from the clean face's vacuum level, in eV", "methods_and_checks": ["Plane-wave PAW DFT in VASP 6.6.1, as the difference of total energies with and without a core hole, corrected on a surface for the hole's periodic images. Each functional takes the same structure, which r²SCAN+rVV10 in our DFT code relaxed, mostly from a learned potential's proposal. Each element's binding energies are tied to one measured line, so the functionals' agreement on their size shows little, and it's their changes between members that test them. The runs have a frozen core, and on our test molecules r²SCAN's 2p shifts of Al, Si, P and S were on average 6 to 7% larger than all-electron PySCF's, by up to 0.6 eV, and some metals' were off by as large a share or more. A small shift whose initial- and final-state parts nearly cancel can be off by a larger one. A member with unlike atoms of an element gives the sort that its note names. Unless the quantity names an element, that atom can be of another element from one member to the next, as the one that binds comes first. Outside metals each face has its own zero, its vacuum level, so a change of binding energy between faces includes that of their potentials, and spectra wouldn't show it as it stands. Members can differ in their site and coverage, and their own records have the known errors."], "members": [{"member": "Br", "note": "4f7/2 of Hf in Br3Hf, bonded to 3 Br, and to 4 N of the surface; its own record has a doubt; its sort is unchecked against measurements. Its energy was slow to settle, probably as electrons drifted into a level that the hole pulls down, so every functional's value may include some or all of that transfer.", "r²SCAN": 20.27, "HSE06": 20.26, "PBEsol": 19.87}, {"member": "Cl", "note": "4f7/2 of Hf in Cl3Hf, bonded to 3 Cl, and to 4 N of the surface; its own record has a doubt; its sort is unchecked against measurements. Its energy was slow to settle, probably as electrons drifted into a level that the hole pulls down, so every functional's value may include some or all of that transfer.", "r²SCAN": 20.38, "HSE06": 20.37, "PBEsol": 19.96}, {"member": "I", "note": "4f7/2 of Hf in HfI3, bonded to 3 I, and to 4 N of the surface; its sort is unchecked against measurements", "r²SCAN": 20.18, "HSE06": 20.19, "PBEsol": 19.81}, {"member": "NEtMe", "note": "4f7/2 of Hf in C9H24HfN3, bonded to 3 N, and to 2 N of the surface; its sort is unchecked against measurements", "r²SCAN": 19.25, "HSE06": 19.24, "PBEsol": 18.94}, {"member": "NEt₂", "note": "4f7/2 of Hf in C12H30HfN3, bonded to 3 N, and to 2 N of the surface; its sort is unchecked against measurements", "r²SCAN": 19.33, "HSE06": 19.32, "PBEsol": 19.02}, {"member": "OMe (monomer)", "note": "4f7/2 of Hf in C3H9HfO3, bonded to 3 O, and to 4 N of the surface; its sort is unchecked against measurements", "r²SCAN": 19.53, "HSE06": 19.52, "PBEsol": 19.16}, {"member": "OtBu", "note": "4f7/2 of Hf in C12H27HfO3, bonded to 3 O, and to 2 N of the surface; its sort is unchecked against measurements", "r²SCAN": 20.02, "HSE06": 20.02, "PBEsol": 19.69}], "agreement": {"margin": 0.1, "all methods": {"on_each_member's_sign": {"agree": 7, "disagree": 0}, "on_each_pair's_order": {"agree": 18, "disagree": 0, "too_close_to_tell": 3}}, "HSE06 against r²SCAN": {"on_each_member's_sign": {"agree": 7, "disagree": 0}, "on_each_pair's_order": {"agree": 19, "disagree": 0, "too_close_to_tell": 2}, "mean_difference": -0.00571, "mean_absolute_difference_as_percent_of_the_mean_size": 0.0, "mean_absolute_difference_in_changes_between_members_as_percent_of_their_mean_size": 1.4}, "PBEsol against r²SCAN": {"on_each_member's_sign": {"agree": 7, "disagree": 0}, "on_each_pair's_order": {"agree": 18, "disagree": 0, "too_close_to_tell": 3}, "mean_difference": -0.359, "mean_absolute_difference_as_percent_of_the_mean_size": 1.8, "mean_absolute_difference_in_changes_between_members_as_percent_of_their_mean_size": 9.3}}}, {"quantity": "shift from the substrate's own line, of a surface atom that the species has changed, in eV", "methods_and_checks": ["Plane-wave PAW DFT in VASP 6.6.1, as the difference of total energies with and without a core hole, corrected on a surface for the hole's periodic images. Each functional takes the same structure, which r²SCAN+rVV10 in our DFT code relaxed, mostly from a learned potential's proposal. Each element's binding energies are tied to one measured line, so the functionals' agreement on their size shows little, and it's their changes between members that test them. The runs have a frozen core, and on our test molecules r²SCAN's 2p shifts of Al, Si, P and S were on average 6 to 7% larger than all-electron PySCF's, by up to 0.6 eV, and some metals' were off by as large a share or more. A small shift whose initial- and final-state parts nearly cancel can be off by a larger one. A member with unlike atoms of an element gives the sort that its note names. Unless the quantity names an element, that atom can be of another element from one member to the next, as the one that binds comes first. Outside metals each face has its own zero, its vacuum level, so a change of binding energy between faces includes that of their potentials, and spectra wouldn't show it as it stands. Members can differ in their site and coverage, and their own records have the known errors."], "members": [{"member": "Br", "note": "1s of surface N bonded to 2 Si, and to Hf of the species; its sort is unchecked against measurements", "r²SCAN": -0.53, "HSE06": -0.5, "PBEsol": -0.47}, {"member": "Cl", "note": "1s of surface N bonded to 2 Si, and to Hf of the species; its sort is unchecked against measurements", "r²SCAN": -0.52, "HSE06": -0.5, "PBEsol": -0.47}, {"member": "I", "note": "1s of surface N bonded to 2 Si, and to Hf of the species; its sort is unchecked against measurements", "r²SCAN": -0.51, "HSE06": -0.49, "PBEsol": -0.45}, {"member": "NEtMe", "note": "1s of surface N bonded to H and Si, and to Hf of the species; its sort is unchecked against measurements", "r²SCAN": -0.15, "HSE06": -0.12, "PBEsol": -0.14}, {"member": "NEt₂", "note": "1s of surface N bonded to H and Si, and to Hf of the species; its sort is unchecked against measurements", "r²SCAN": -0.05, "HSE06": -0.04, "PBEsol": -0.05}, {"member": "OMe (monomer)", "note": "1s of surface N bonded to 2 Si, and to Hf of the species; its sort is unchecked against measurements", "r²SCAN": -0.88, "HSE06": -0.86, "PBEsol": -0.83}, {"member": "OtBu", "note": "1s of surface N bonded to H and Si, and to Hf of the species; its sort is unchecked against measurements", "r²SCAN": 0.04, "HSE06": 0.08, "PBEsol": 0.03}], "agreement": {"margin": 0.1, "all methods": {"on_each_member's_sign": {"agree": 5, "disagree": 0, "too_close_to_tell": 2}, "on_each_pair's_order": {"agree": 16, "disagree": 0, "too_close_to_tell": 5}}, "HSE06 against r²SCAN": {"on_each_member's_sign": {"agree": 5, "disagree": 0, "too_close_to_tell": 2}, "on_each_pair's_order": {"agree": 16, "disagree": 0, "too_close_to_tell": 5}, "mean_difference": 0.0243, "mean_absolute_difference_as_percent_of_the_mean_size": 6.3, "mean_absolute_difference_in_changes_between_members_as_percent_of_their_mean_size": 2.9}, "PBEsol against r²SCAN": {"on_each_member's_sign": {"agree": 5, "disagree": 0, "too_close_to_tell": 2}, "on_each_pair's_order": {"agree": 16, "disagree": 0, "too_close_to_tell": 5}, "mean_difference": 0.0314, "mean_absolute_difference_as_percent_of_the_mean_size": 9.0, "mean_absolute_difference_in_changes_between_members_as_percent_of_their_mean_size": 9.0}}}, {"quantity": "N 1s binding energy from the clean face's vacuum level, in eV", "methods_and_checks": ["Plane-wave PAW DFT in VASP 6.6.1, as the difference of total energies with and without a core hole, corrected on a surface for the hole's periodic images. Each functional takes the same structure, which r²SCAN+rVV10 in our DFT code relaxed, mostly from a learned potential's proposal. Each element's binding energies are tied to one measured line, so the functionals' agreement on their size shows little, and it's their changes between members that test them. The runs have a frozen core, and on our test molecules r²SCAN's 2p shifts of Al, Si, P and S were on average 6 to 7% larger than all-electron PySCF's, by up to 0.6 eV, and some metals' were off by as large a share or more. A small shift whose initial- and final-state parts nearly cancel can be off by a larger one. A member with unlike atoms of an element gives the sort that its note names. Unless the quantity names an element, that atom can be of another element from one member to the next, as the one that binds comes first. Outside metals each face has its own zero, its vacuum level, so a change of binding energy between faces includes that of their potentials, and spectra wouldn't show it as it stands. Members can differ in their site and coverage, and their own records have the known errors."], "members": [{"member": "NEtMe", "note": "1s of N in C9H24HfN3, bonded to 2 C and Hf; its sort is unchecked against measurements", "r²SCAN": 401.28, "HSE06": 401.32, "PBEsol": 401.46}, {"member": "NEt₂", "note": "1s of N in C12H30HfN3, bonded to 2 C and Hf; its sort is unchecked against measurements", "r²SCAN": 401.22, "HSE06": 401.26, "PBEsol": 401.41}], "agreement": {"margin": 0.1, "all methods": {"on_each_member's_sign": {"agree": 2, "disagree": 0}, "on_each_pair's_order": {"agree": 0, "disagree": 0, "too_close_to_tell": 1}}, "HSE06 against r²SCAN": {"on_each_member's_sign": {"agree": 2, "disagree": 0}, "on_each_pair's_order": {"agree": 0, "disagree": 0, "too_close_to_tell": 1}, "mean_difference": 0.04, "mean_absolute_difference_as_percent_of_the_mean_size": 0.0, "mean_absolute_difference_in_changes_between_members_as_percent_of_their_mean_size": null}, "PBEsol against r²SCAN": {"on_each_member's_sign": {"agree": 2, "disagree": 0}, "on_each_pair's_order": {"agree": 0, "disagree": 0, "too_close_to_tell": 1}, "mean_difference": 0.185, "mean_absolute_difference_as_percent_of_the_mean_size": 0.0, "mean_absolute_difference_in_changes_between_members_as_percent_of_their_mean_size": null}}}, {"quantity": "C 1s binding energy from the clean face's vacuum level, in eV", "methods_and_checks": ["Plane-wave PAW DFT in VASP 6.6.1, as the difference of total energies with and without a core hole, corrected on a surface for the hole's periodic images. Each functional takes the same structure, which r²SCAN+rVV10 in our DFT code relaxed, mostly from a learned potential's proposal. Each element's binding energies are tied to one measured line, so the functionals' agreement on their size shows little, and it's their changes between members that test them. The runs have a frozen core, and on our test molecules r²SCAN's 2p shifts of Al, Si, P and S were on average 6 to 7% larger than all-electron PySCF's, by up to 0.6 eV, and some metals' were off by as large a share or more. A small shift whose initial- and final-state parts nearly cancel can be off by a larger one. A member with unlike atoms of an element gives the sort that its note names. Unless the quantity names an element, that atom can be of another element from one member to the next, as the one that binds comes first. Outside metals each face has its own zero, its vacuum level, so a change of binding energy between faces includes that of their potentials, and spectra wouldn't show it as it stands. Members can differ in their site and coverage, and their own records have the known errors."], "members": [{"member": "NEtMe", "note": "1s of C in C9H24HfN3, bonded to 2 H, N and C; its sort is unchecked against measurements", "r²SCAN": 289.44, "HSE06": 289.46, "PBEsol": 289.46}, {"member": "NEt₂", "note": "1s of C in C12H30HfN3, bonded to 2 H, N and C; its sort is unchecked against measurements", "r²SCAN": 289.4, "HSE06": 289.43, "PBEsol": 289.42}, {"member": "OMe (monomer)", "note": "1s of C in C3H9HfO3, bonded to 3 H and O; its sort is unchecked against measurements", "r²SCAN": 289.99, "HSE06": 289.99, "PBEsol": 289.96}, {"member": "OtBu", "note": "1s of C in C12H27HfO3, bonded to O and 3 C; its sort is unchecked against measurements", "r²SCAN": 290.69, "HSE06": 290.76, "PBEsol": 290.76}], "agreement": {"margin": 0.1, "all methods": {"on_each_member's_sign": {"agree": 4, "disagree": 0}, "on_each_pair's_order": {"agree": 5, "disagree": 0, "too_close_to_tell": 1}}, "HSE06 against r²SCAN": {"on_each_member's_sign": {"agree": 4, "disagree": 0}, "on_each_pair's_order": {"agree": 5, "disagree": 0, "too_close_to_tell": 1}, "mean_difference": 0.03, "mean_absolute_difference_as_percent_of_the_mean_size": 0.0, "mean_absolute_difference_in_changes_between_members_as_percent_of_their_mean_size": 5.0}, "PBEsol against r²SCAN": {"on_each_member's_sign": {"agree": 4, "disagree": 0}, "on_each_pair's_order": {"agree": 5, "disagree": 0, "too_close_to_tell": 1}, "mean_difference": 0.02, "mean_absolute_difference_as_percent_of_the_mean_size": 0.0, "mean_absolute_difference_in_changes_between_members_as_percent_of_their_mean_size": 6.8}}}, {"quantity": "O 1s binding energy from the clean face's vacuum level, in eV", "methods_and_checks": ["Plane-wave PAW DFT in VASP 6.6.1, as the difference of total energies with and without a core hole, corrected on a surface for the hole's periodic images. Each functional takes the same structure, which r²SCAN+rVV10 in our DFT code relaxed, mostly from a learned potential's proposal. Each element's binding energies are tied to one measured line, so the functionals' agreement on their size shows little, and it's their changes between members that test them. The runs have a frozen core, and on our test molecules r²SCAN's 2p shifts of Al, Si, P and S were on average 6 to 7% larger than all-electron PySCF's, by up to 0.6 eV, and some metals' were off by as large a share or more. A small shift whose initial- and final-state parts nearly cancel can be off by a larger one. A member with unlike atoms of an element gives the sort that its note names. Unless the quantity names an element, that atom can be of another element from one member to the next, as the one that binds comes first. Outside metals each face has its own zero, its vacuum level, so a change of binding energy between faces includes that of their potentials, and spectra wouldn't show it as it stands. Members can differ in their site and coverage, and their own records have the known errors."], "members": [{"member": "OMe (monomer)", "note": "1s of O in C3H9HfO3, bonded to C and Hf; its sort is unchecked against measurements", "r²SCAN": 534.45, "HSE06": 534.39, "PBEsol": 534.59}, {"member": "OtBu", "note": "1s of O in C12H27HfO3, bonded to C and Hf; its sort is unchecked against measurements", "r²SCAN": 534.92, "HSE06": 534.88, "PBEsol": 535.05}], "agreement": {"margin": 0.1, "all methods": {"on_each_member's_sign": {"agree": 2, "disagree": 0}, "on_each_pair's_order": {"agree": 1, "disagree": 0}}, "HSE06 against r²SCAN": {"on_each_member's_sign": {"agree": 2, "disagree": 0}, "on_each_pair's_order": {"agree": 1, "disagree": 0}, "mean_difference": -0.05, "mean_absolute_difference_as_percent_of_the_mean_size": 0.0, "mean_absolute_difference_in_changes_between_members_as_percent_of_their_mean_size": 4.3}, "PBEsol against r²SCAN": {"on_each_member's_sign": {"agree": 2, "disagree": 0}, "on_each_pair's_order": {"agree": 1, "disagree": 0}, "mean_difference": 0.135, "mean_absolute_difference_as_percent_of_the_mean_size": 0.0, "mean_absolute_difference_in_changes_between_members_as_percent_of_their_mean_size": 2.1}}}]}